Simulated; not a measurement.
{"formula": "La", "space_group": "Im-3m", "property": "orbital make-up of the electronic states", "method": {"name": "r²SCAN, with Löwdin's projections of the states", "program": "our DFT code", "known_error": "In our tests on 61 crystals, our DFT code and VASP agreed within 0.05 eV on a centre and 1 point on a share nine times in ten, but another choice of orbitals often changes a share by 10 to 60% of itself, and typically moves a centre by 0.1 eV, or by 0.3 for an early metal's d and 0.7 for a metal's p."}, "notes": ["Our DFT code projects the states on free atoms' orbitals, made orthogonal by Löwdin's method, and our own script averages over energy, so counts and shares are approximate.", "A shell's centre is the mean energy of the middle 80% of its filled states, over all its element's atoms, and its marks are the means around their 10% and 90% points. Its count includes its share of the bonds, so a formally empty shell has one too.", "Energies are from the Fermi level, and states are counted down to −12 eV, or −17 for La 5d. A shell may have gaps between its marks, so its centre is a mean and needn't be a level. Weight in a distant band can pull a mark far out, and the centre too.", "Densities of states are of both spins, and are converged to about 5%, except beside narrow peaks and in dips. Those at the Fermi level are averaged over about 0.1 eV, so beside a steep edge they take in its tail.", "The rest of the states lies in shells that aren't named, such as most elements' outer s, or in no orbital, as between the atoms. Most metals' empty p shells aren't projected on, so their neighbours' counts and shares take in part of that weight.", "The d shell of La is wide enough to take in part of the neighbours' states, so its weight in the filled states and at the Fermi level can be too high.", "The f shell of La is empty in the free atom, so its count is mixed in from other states, and its weight in the filled states and at the Fermi level depends much on the projection."], "caution": "The crystal's structure or ground state is in some doubt; see the notes after the results.", "values": {"filled_shells": {"La 5d": {"electrons_per_atom": 2.3, "centre_eV": -0.85, "lower_mark_eV": -1.7, "upper_mark_eV": -0.2}, "La 4f": {"electrons_per_atom": 0.1, "centre_eV": -0.53, "lower_mark_eV": -1.3, "upper_mark_eV": -0.1}}, "states_at_the_fermi_level_per_eV_per_atom": 1.46, "mean_states_per_eV_per_atom_in_ranges_from_the_fermi_level": {"−1.5 to 0 eV": 1.58, "−0.3 to 0 eV": 1.96, "0 to 0.3 eV": 1.97, "0 to 1.5 eV": 2.09}, "shares_at_the_fermi_level_percent": {"La 5d": 85, "La 4f": 9, "the rest": 6}, "states_at_the_fermi_level_per_eV_per_atom_of_its_element": {"La 5d": 1.24, "La 4f": 0.13}}, "structure": {"cell": {"a": 4.246}, "sites": [["La", "2a", 0, 0, 0]], "relaxed_in": "r²SCAN", "starting_structure": "a calculated one from the Materials Project"}, "ground_state": {"method": "r²SCAN", "program": "our DFT code", "energy_above_hull_meV_per_atom": 102, "magnetic_order": "ferromagnetic"}, "notes_on_the_results": {"notes": ["Within 1.5 eV of the Fermi level the density of states, per eV and atom and averaged over about 0.1 eV, is highest (2.66) at the upper end of that range. Within 1.5 eV of the Fermi level it is lowest (1.04) at −0.55 eV.", "The remaining notes are on the crystal's structure and ground state.", "Another structure of this formula, a measured one (COD 9008525) in space group P6_3/mmc, lies 102 meV per atom below the crystal.", "DFT often gives a metal weak moments that the real one lacks, so this one's may not be real."]}, "run_times": {"this_property": ["Our DFT code, r²SCAN single point with density of states (1 atom, 12×12×12 k-mesh, 22×22×22 k-mesh for the density of states, spin-polarised): 9 s on 4 vCPUs (AMD EPYC)."]}}